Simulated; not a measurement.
{"formula": "Y6Ni2Rh", "space_group": "Immm", "property": "relaxed structure and formation energy", "method": {"name": "r²SCAN", "program": "dft", "known_error": "On alloys and other crystals with few anions or none in our tests, it missed measured formation enthalpies by 0.05 eV per atom and volumes by 1.5% on average. Its competing phases and elements may have used any of our builds. Put on one zero, their energies agreed within 0.13 meV per atom in nine of ten, but about one magnetic run in fifty ended in another state."}, "notes": ["A learned potential took the relaxation's first steps, and DFT finished it. No distortion of lower symmetry was looked for, except any that an order of spins or orbitals brings, so the crystal may be unstable against one.", "The hull is built from a list of measured and predicted phases of these elements, in the same method. Most of those were relaxed by a learned potential and then loosely by DFT, which in a few left the potential's cell as it was.", "In our tests the cohesive energies of 22 transition metals missed by 0.4 eV per atom on average, and a compound carries its elements' errors in proportion.", "The states at the Fermi level are averaged over about 0.1 eV.", "A label such as Y1 counts that element's sites, in the structure's order.", "The formation energy is relative to hcp Y (ferromagnetic in r²SCAN, unlike the real metal; the moments lower that metal by about 40 meV per Y atom), ferromagnetic fcc Ni and fcc Rh.", "Our list of phases has no other structure of this formula, so none was compared."], "structure": {"cell": {"a": 9.505, "b": 9.539, "c": 9.461}, "sites": [["Y", "8l", 0, 0.3167, 0.26], ["Y", "8m", 0.1878, 0, 0.171], ["Y", "8n", 0.2606, 0.3264, 0], ["Ni", "4g", 0, 0.1648, 0], ["Ni", "4i", 0, 0, 0.383], ["Rh", "2b", 0, 0.5, 0.5], ["Rh", "2d", 0.5, 0, 0.5]], "relaxed_in": "r²SCAN", "before_relaxation": {"source": "a calculated one from the Alexandria database", "space_group": "Immm", "cell": {"a": 9.519, "b": 9.522, "c": 9.55}, "sites": [["Y", "8l", 0, 0.3156, 0.2577], ["Y", "8m", 0.19, 0, 0.1719], ["Y", "8n", 0.262, 0.3252, 0], ["Ni", "4g", 0, 0.1624, 0], ["Ni", "4i", 0, 0, 0.3815], ["Rh", "2b", 0, 0.5, 0.5], ["Rh", "2d", 0.5, 0, 0.5]]}}, "values": {"formation_energy_eV_per_atom": -0.363, "energy_above_hull_meV_per_atom": 38, "cohesive_energy_eV_per_atom": 4.75, "band_gap_eV": 0.0, "states_at_fermi_level_per_eV_per_atom": 0.79, "unenhanced_sommerfeld_coefficient_mJ_per_K2_per_mol_of_atoms": 1.86, "density_g_per_cm3": 5.84, "volume_Å3_per_atom": 23.83, "magnetic_order": "none", "dimensions_of_bonding": 3, "is_polar": false, "nearest_neighbours_Å": {"Ni–Ni": 2.21, "Y–Ni": 2.68, "Y–Rh": 2.87}, "neighbours": {"Y1": "2 Ni at 2.85 and 3.24 Å, 2 Rh at 2.87 and 3.02 Å and 9 Y at 3.49 to 3.61 Å", "Y2": "3 Ni (1 at 2.68 and 2 at 2.88 Å), 10 Y at 3.24 to 3.61 Å and 1 Rh at 3.38 Å", "Y3": "3 Ni (1 at 2.92 and 2 at 3.02 Å), 1 Rh at 2.98 Å and 9 Y at 3.31 to 3.58 Å", "Ni1": "8 Y (2 at 2.85, 4 at 2.88 and 2 at 2.92 Å), 1 Ni at 3.14 Å and 1 Rh at 3.20 Å", "Ni2": "1 Ni at 2.21 Å and 8 Y (2 at 2.68, 4 at 3.02 and 2 at 3.24 Å)", "Rh1": "8 Y (4 at 2.87 and 4 at 3.38 Å)", "Rh2": "8 Y (4 at 2.98 and 4 at 3.02 Å) and 2 Ni at 3.20 Å"}, "lowest_mixture_of_other_formulas": [{"formula": "Y3Rh", "space_group": "Pnma", "share_of_atoms": 0.444, "formation_energy_eV_per_atom": -0.52, "structure_is_from": "the Materials Project"}, {"formula": "YNi", "space_group": "Pnma", "share_of_atoms": 0.333, "formation_energy_eV_per_atom": -0.374, "structure_is_from": "the Materials Project"}, {"formula": "Y3Ni", "space_group": "Pnma", "share_of_atoms": 0.222, "formation_energy_eV_per_atom": -0.206, "structure_is_from": "the Materials Project"}], "energy_above_that_mixture_meV_per_atom": 38}, "notes_on_the_results": {"notes": ["The relaxed crystal is itself among the listed phases, one from Alexandria.", "No lower state came from starting with parallel spins. The first, coarse run had moments, which died in the relaxation."]}, "run_times": {"relaxation_and_ground_state": ["The learned potential PET-OMat, first guess at the structure, which DFT may not use (18 atoms): 8 s on 4 vCPUs (Intel Xeon).", "r²SCAN single point, 5 runs (18 atoms): from 19 s (72 k-points, light settings) to 59 s (72 k-points, spin-polarised, light settings) on 4 vCPUs, summing to 3.2 min.", "r²SCAN relaxation (18 atoms, 96 k-points, spin-polarised, 5 steps): 5 s on one H100 GPU.", "r²SCAN relaxation (18 atoms, 96 k-points, spin-polarised, 5 steps): 99 s on 4 vCPUs (AMD EPYC 9R45).", "r²SCAN single point with band energies (18 atoms, 96 k-points, bands at 107 k-points): 2.4 min on 4 vCPUs (Intel Xeon Platinum 8124M).", "Together these used 30 vCPU-minutes and 5 s of an H100."]}}